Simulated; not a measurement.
{"formula": "CsRb(ClO3)2", "space_group": "C2/c", "property": "effective masses", "method": {"name": "r²SCAN without spin–orbit coupling or phonons, as the bare bands' conductivity masses, averaged over each edge's carriers at 300 K", "program": "The DFT code and BoltzTraP2 26.3.1"}, "notes": ["A carrier's mass is the harmonic mean over directions.", "The distance to the next band is the least at one k-point, among the states within 0.1 eV of the edge.", "A density-of-states mass gives the effective density of states at 300 K, and can lie under the conductivity mass where a band isn't parabolic.", "Coordinates of k are in the reciprocal axes of the conventional cell.", "The remaining notes are on the crystal's structure and ground state.", "The gap in r²SCAN is typically 20 to 30% too narrow, by our tests."], "caution": "Some of these results are doubtful; see the notes after them.", "values": {"electron_mass_mₑ": 6.4, "electron_masses_by_direction_mₑ": {"at 4° from the normal to the bc plane": 3.2, "at 4° from c": 10, "along b": 17}, "electron_density_of_states_mass_mₑ": 9.7, "effective_density_of_conduction_states_at_300_K_per_cm3": 7.6e+20, "conduction_bottom_at": "Γ", "distance_to_the_next_conduction_band_eV": 0.0, "hole_mass_mₑ": 13, "hole_masses_by_direction_mₑ": {"at 14° from c": 8.2, "at 14° from the normal to the bc plane": 14, "along b": 29}, "hole_density_of_states_mass_mₑ": 11, "effective_density_of_valence_states_at_300_K_per_cm3": 9.8e+20, "valence_top_at": "zone-boundary point k = (0, 1, 0)", "distance_to_the_next_valence_band_eV": 0.0}, "structure": {"cell": {"a": 9.434, "b": 12.001, "c": 7.869, "beta": 108.08}, "sites": [["Cs", "4e", 0, 0.1616, 0.25], ["Rb", "4e", 0, 0.5763, 0.25], ["Cl", "8f", 0.2008, 0.1211, 0.7708], ["O", "8f", 0.1377, 0.3759, 0.1223], ["O", "8f", 0.1653, 0.2296, 0.6756], ["O", "8f", 0.1848, 0.0329, 0.6326]], "relaxed_in": "r²SCAN", "starting_structure": "a calculated one from the Alexandria database"}, "ground_state": {"method": "r²SCAN", "program": "dft", "energy_above_hull_meV_per_atom": 115, "magnetic_order": "none"}, "notes_on_the_results": {"on_the_method": {"known_error": "We have no test on bands as narrow as its electrons' and holes', whose masses depend strongly on the functional, and whose real carriers often hop as small polarons."}}, "run_times": {"this_property": ["r²SCAN single point with band energies, 6 runs (20 atoms, 3×3×3 k-mesh): from 16 s (bands at 44 k-points) to 34 s (bands at 267 k-points) on 16 vCPUs (Intel Xeon), summing to 2.4 min.", "BoltzTraP2, band interpolation and Boltzmann transport (20 atoms, 14 bands, 639 irreducible k-points): 33 s on 4 vCPUs (AMD EPYC).", "Together these used 40 vCPU-minutes."]}}